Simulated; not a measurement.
{"material": "Cmcm LaRh(010) on Fm-3m NiSi₂(110)", "family": "joints between two conductors", "design": {"substrate": "NiSi2", "film": "LaRh", "fit": 1}, "method": "One abrupt interface between two stoichiometric slabs in vacuum, at 0 K, with the film strained to the substrate. Indices are on the axes of each space group's standard setting. Each crystal was relaxed beforehand in r²SCAN+rVV10 in VASP. The learned potential PET-MAD ranked its faces and endings, and with D3 chose the arrangement, and but for magnetic metals and some other magnets set the film's thinning and inner displacements and each slab's far face, which DFT holds as they are. r²SCAN+rVV10 in our DFT code (PAW, 480 eV, dipole correction) relaxed up to 6 Å on each side of the interface, and the same atoms of each slab alone, for up to three pairs of endings. The values are those of the pair with the highest work of separation less the cost of its two cuts, which is the potential's less what the bare slabs gain in DFT.", "check_against_measurements": {"summary": "The works were compared with published values for 30 pairs. The 6 pairs of solid elements, whose values rest on estimated surface energies, were 0.27 J/m² off (root mean square), but the 24 of a metal on a carbide, nitride or boride, mostly measured as liquid drops and then raised by 28% (the median by which the solid metals' calculated surface energies exceed their liquids' measured surface tensions), were 1.3 J/m² too high on average, and their differences hardly beat predicting none (1.15 against 1.26 J/m²). The work functions of 41 faces, nearly all of elements, were 0.31 eV off, and 0.11 eV too low on average. Works between other compounds, and the distance, are unchecked. About a fifth of the library was added after this comparison: most of its magnets, ordered alloys and semimetals, every crystal of over 24 atoms, and those with Pr, Nd or a noble gas.", "properties": {"work of separation": {"bar": "missed, with an error in a change of 1.18 J/m², against a bar of 0.45 and 1.44 for predicting no change", "least_change_taken_as_resolved": "1.45 J/m²"}, "contact potential": {"bar": "missed, with an error in a change of 0.41 eV, against a bar of 0.30 and 0.82 for predicting no change", "least_change_taken_as_resolved": "0.45 eV"}}}, "warnings": ["Nothing tests how far the two crystals would react in time, or whether this interface could be grown. Other faces, endings or oxygen contents can give very different values."], "substrate": {"formula": "NiSi2", "space_group": "Fm-3m", "lattice_lengths_A": [5.375, 5.375, 5.375], "face": "(110)", "cells_in_the_ending": 1, "outer_planes_before_relaxing": "NiSi₂, NiSi₂ at 1.9 Å", "on_the_relaxed_bare_face": "each element's outermost atom lies at a depth of 0.0 Å for Si and 0.1 Å for Ni", "bare_work_function_eV": 4.7}, "film": {"formula": "LaRh", "space_group": "Cmcm", "lattice_lengths_A": [3.966, 11.513, 4.098], "face": "(010)", "cells_in_the_ending": 1, "outer_planes_before_relaxing": "La, Rh at 0.6 Å, Rh at 2.6 Å", "on_the_relaxed_bare_face": "each element's outermost atom lies at a depth of 0.0 Å for La and 0.7 Å for Rh", "note": "The lattice lengths are the unstrained crystal's, and the bare levels the strained film's.", "bare_work_function_eV": 2.66}, "fit": "4 cells of LaRh(010) on 3 of NiSi₂(110), with [100] along [1-10], in 61.3 Å² and 95 atoms; the film is strained by −1.6% and −4.2% in the plane and +4.6% along its normal", "values": {"work_of_separation_J_per_m2": 2.28, "shortest_distance_across_A": 2.46, "contact_potential_eV": -2.04}, "standard_errors": {}, "definitions": {"work_of_separation_J_per_m2": "The energy to part the interface into two relaxed slabs, with the film still strained.", "shortest_distance_across_A": "The shortest distance between an atom of the substrate and one of the film.", "contact_potential_eV": "The film's work function less the substrate's, on the bare faces that join."}, "search": ["the learned potential PET-MAD, with D3's dispersion, relaxed 32 placings, and has a work of separation of 2.57 J/m² for this one", "NiSi₂ ends, before relaxing and in one cell of its face, in NiSi₂, NiSi₂ at 1.9 Å", "LaRh ends, before relaxing and in one cell of its face, in La, Rh at 0.6 Å, Rh at 2.6 Å"], "other_endings": [], "bonding": "shortest distance across 2.46 Å (Rh–Si, the film's atom first); contacts within 1.17 times their covalent radii and 0.7 Å of both atoms' shortest: Rh–Si 9.8 per nm² at 2.46–2.59 Å, Rh–Ni 3.3 per nm² at 2.77 Å, La–Ni 6.5 per nm² at 2.86–3.30 Å, La–Si 6.5 per nm² at 3.23 Å", "structure": {"cell_A": [[3.8, 0.0, 0.0], [0.0, 16.124, 0.0], [0.0, 0.0, 35.84]], "symbols": "Ni Si Si Ni Si Si Ni Si Si Ni Si Si Ni Si Si Ni Si Si Ni Si Si Ni Si Si Ni Si Si Ni Si Si Ni Si Si Ni Si Si Ni Si Si Ni Si Si Ni Si Si Ni Si Si Ni Si Si Ni Si Si Ni Si Si Ni Si Si Ni Si Si La Rh Rh La La Rh Rh La La Rh Rh La La Rh Rh La La Rh Rh La La Rh Rh La La Rh Rh La La Rh Rh La", "substrate_atoms": 63, "positions_from_the_learned_potential_A": [[0.0, 0.0, 6.67], [1.9, 1.43, 6.56], [1.9, 3.95, 6.56], [1.9, 2.69, 8.61], [0.0, 4.03, 8.46], [0.0, 1.35, 8.46], [3.8, 0.0, 10.4], [1.9, 1.33, 10.41], [1.9, 4.05, 10.41], [1.9, 2.69, 12.29], [0.0, 4.03, 12.29], [0.0, 1.34, 12.29], [3.8, 16.12, 14.15], [1.9, 1.33, 14.19], [1.9, 4.03, 14.17], [1.9, 2.68, 16.04], [0.0, 4.01, 16.07], [3.8, 1.37, 16.05], [0.0, 0.05, 17.79], [1.9, 1.31, 18.26], [1.9, 4.06, 17.9], [0.0, 5.38, 6.67], [1.9, 6.8, 6.56], [1.9, 9.33, 6.56], [1.9, 8.06, 8.61], [0.0, 9.4, 8.46], [0.0, 6.73, 8.46], [3.8, 5.38, 10.4], [1.9, 6.7, 10.41], [1.9, 9.42, 10.41], [1.9, 8.06, 12.29], [0.0, 9.41, 12.29], [0.0, 6.72, 12.29], [3.8, 5.37, 14.18], [1.9, 6.71, 14.17], [1.9, 9.41, 14.19], [1.9, 8.06, 16.04], [0.0, 9.37, 16.04], [0.0, 6.74, 16.07], [0.0, 5.37, 17.86], [1.9, 6.7, 17.9], [1.9, 9.42, 18.28], [0.0, 10.75, 6.67], [1.9, 12.18, 6.56], [1.9, 14.7, 6.56], [1.9, 13.44, 8.61], [0.0, 14.78, 8.46], [0.0, 12.1, 8.46], [3.8, 10.75, 10.4], [1.9, 12.08, 10.41], [1.9, 14.8, 10.41], [1.9, 13.44, 12.29], [0.0, 14.78, 12.29], [0.0, 12.09, 12.29], [3.8, 10.75, 14.15], [1.9, 12.09, 14.17], [1.9, 14.78, 14.17], [1.9, 13.43, 16.02], [0.0, 14.77, 16.07], [0.0, 12.09, 16.07], [0.0, 10.68, 17.79], [1.9, 12.09, 17.96], [1.9, 14.76, 17.96], [1.91, 5.37, 29.28], [0.01, 3.35, 28.68], [0.01, 5.37, 26.61], [1.91, 3.36, 26.06], [0.01, 5.37, 23.3], [1.9, 3.43, 22.76], [1.9, 5.36, 20.01], [3.8, 3.21, 20.25], [1.91, 1.34, 29.28], [0.01, 15.45, 28.68], [0.01, 1.34, 26.61], [1.91, 15.45, 26.06], [0.0, 1.38, 23.5], [1.91, 15.41, 22.92], [1.89, 1.3, 20.78], [0.0, 15.41, 20.48], [1.91, 13.43, 29.28], [0.01, 11.41, 28.68], [0.01, 13.43, 26.61], [1.91, 11.42, 26.06], [0.01, 13.43, 23.51], [1.9, 11.45, 22.92], [1.9, 13.42, 20.05], [3.8, 11.43, 20.47], [1.91, 9.4, 29.28], [0.01, 7.38, 28.68], [0.01, 9.4, 26.61], [1.91, 7.39, 26.06], [0.0, 9.36, 23.51], [1.91, 7.29, 22.78], [1.9, 9.43, 20.81], [0.0, 7.52, 20.26]], "relaxed_positions_A": [[0.0, 0.0, 6.67], [1.9, 1.43, 6.56], [1.9, 3.95, 6.56], [1.9, 2.69, 8.61], [0.0, 4.03, 8.46], [0.0, 1.35, 8.46], [3.8, 0.0, 10.4], [1.9, 1.33, 10.41], [1.9, 4.05, 10.41], [1.9, 2.69, 12.29], [0.0, 4.03, 12.29], [0.0, 1.34, 12.29], [3.8, 16.1, 14.14], [1.9, 1.33, 14.2], [1.9, 4.06, 14.16], [1.9, 2.73, 15.97], [0.0, 4.03, 16.13], [3.8, 1.38, 16.05], [0.0, 0.12, 17.87], [1.9, 1.26, 18.63], [1.9, 3.93, 17.97], [0.0, 5.38, 6.67], [1.9, 6.8, 6.56], [1.9, 9.33, 6.56], [1.9, 8.06, 8.61], [0.0, 9.4, 8.46], [0.0, 6.73, 8.46], [3.8, 5.38, 10.4], [1.9, 6.7, 10.41], [1.9, 9.42, 10.41], [1.9, 8.06, 12.29], [0.0, 9.41, 12.29], [0.0, 6.72, 12.29], [3.8, 5.37, 14.17], [1.9, 6.69, 14.16], [1.9, 9.42, 14.2], [1.9, 8.02, 15.97], [0.0, 9.37, 16.05], [0.0, 6.73, 16.13], [0.0, 5.38, 17.95], [1.9, 6.83, 17.97], [1.9, 9.49, 18.64], [0.0, 10.75, 6.67], [1.9, 12.18, 6.56], [1.9, 14.7, 6.56], [1.9, 13.44, 8.61], [0.0, 14.78, 8.46], [0.0, 12.1, 8.46], [3.8, 10.75, 10.4], [1.9, 12.08, 10.41], [1.9, 14.8, 10.41], [1.9, 13.44, 12.29], [0.0, 14.78, 12.29], [0.0, 12.09, 12.29], [3.8, 10.77, 14.14], [1.9, 12.11, 14.21], [1.9, 14.77, 14.21], [1.9, 13.44, 16.08], [0.0, 14.82, 16.14], [0.0, 12.05, 16.14], [0.0, 10.63, 17.87], [1.9, 12.06, 18.02], [1.9, 14.81, 18.02], [1.9, 5.37, 29.66], [-0.0, 3.35, 29.06], [0.0, 5.37, 26.98], [1.9, 3.36, 26.43], [0.0, 5.37, 23.59], [1.9, 3.42, 23.04], [1.9, 5.38, 19.96], [3.8, 3.18, 20.41], [1.9, 1.34, 29.66], [-0.0, 15.45, 29.06], [0.0, 1.34, 26.98], [1.9, 15.45, 26.43], [0.0, 1.37, 23.83], [1.9, 15.39, 23.2], [1.9, 1.28, 21.22], [0.0, 15.45, 20.61], [1.9, 13.43, 29.66], [-0.0, 11.42, 29.06], [0.0, 13.43, 26.98], [1.9, 11.42, 26.43], [0.0, 13.43, 23.78], [1.9, 11.48, 23.21], [1.9, 13.44, 20.06], [3.8, 11.43, 20.61], [1.9, 9.4, 29.66], [-0.0, 7.38, 29.06], [0.0, 9.4, 26.98], [1.9, 7.39, 26.43], [0.0, 9.38, 23.83], [1.9, 7.32, 23.04], [1.9, 9.47, 21.22], [0.0, 7.57, 20.41]], "largest_force_eV_per_A": 0.048}, "run_times": ["structure search with the learned potential PET-MAD and D3 (95 atoms): 180 s on 16 vCPUs (AMD EPYC).", "r²SCAN+rVV10 relaxation of a slab in our DFT code, 2 runs (63 to 95 atoms): 75 to 318 s each on 16 vCPUs (AMD EPYC).", "r²SCAN+rVV10 single point of a slab in our DFT code, 2 runs (63 to 95 atoms): 66 to 163 s each on 16 vCPUs (AMD EPYC, Intel Xeon).", "r²SCAN+rVV10 relaxation of a slab in our DFT code (32 atoms): 178 s on 16 vCPUs (AMD EPYC).", "r²SCAN+rVV10 single point of a slab in our DFT code (32 atoms): 52 s on 16 vCPUs (AMD EPYC)."]}